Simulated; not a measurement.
{"formula": "CdSnP2", "space_group": "I-42d", "property": "effective masses", "method": {"name": "r²SCAN+rVV10 without spin–orbit coupling or phonons, as the bare bands' conductivity masses, averaged over each edge's carriers at 300 K", "program": "The DFT code and BoltzTraP2 26.3.1", "known_error": "In our tests against HSE06 with spin–orbit coupling, r²SCAN's mean masses were 8% off for the electrons of 12 semiconductors and 13% off for the holes of nine, which were mostly too light."}, "notes": ["A carrier's mass is the harmonic mean over directions.", "The distance to the next band is the least at one k-point, among the states within 0.1 eV of the edge."], "caution": "The crystal's structure or ground state is in some doubt; see the notes after the results.", "structure": {"cell": {"a": 5.911, "c": 11.551}, "sites": [["Cd", "4a", 0, 0, 0], ["Sn", "4b", 0, 0, 0.5], ["P", "8d", 0.2571, 0.25, 0.125]], "relaxed_in": "r²SCAN+rVV10", "starting_structure": "a calculated one from the Materials Project"}, "values": {"electron_mass_mₑ": 0.084, "electron_masses_by_direction_mₑ": {"in the ab plane": 0.087, "along c": 0.078}, "electron_density_of_states_mass_mₑ": 0.077, "effective_density_of_conduction_states_at_300_K_per_cm3": 5.4e+17, "conduction_bottom_at": "Γ", "distance_to_the_next_conduction_band_eV": 0.81, "hole_mass_mₑ": 0.39, "hole_masses_by_direction_mₑ": {"in the ab plane": 0.45, "along c": 0.31}, "hole_density_of_states_mass_mₑ": 0.46, "effective_density_of_valence_states_at_300_K_per_cm3": 7.9e+18, "valence_top_at": "Γ", "distance_to_the_next_valence_band_eV": 0.05}, "measured": ["Measured: electron mass 0.036 m_e (chalcopyrite, 300 K).", "Measured: electron mass 0.035 m_e (density-of-states)."], "ground_state": {"method": "r²SCAN+rVV10", "program": "dft", "energy_above_hull_meV_per_atom": 0, "magnetic_order": "none"}, "notes_on_the_results": {"notes": ["The remaining notes are on the crystal's structure and ground state.", "At its size, the gap in r²SCAN+rVV10 is typically 20 to 40% too narrow, by our tests, and can be under half the real one."]}, "run_times": {"this_property": ["r²SCAN+rVV10 single point with band energies (8 atoms, 147 k-points, bands at 30 k-points): 22 s on 4 vCPUs (AMD EPYC).", "r²SCAN+rVV10 single point with band energies, 5 runs (8 atoms, 147 k-points): from 12 s (bands at 238 k-points) to 29 s (bands at 320 k-points) on 16 vCPUs (AMD EPYC), summing to 93 s.", "BoltzTraP2, band interpolation and Boltzmann transport (8 atoms, 4 bands, 606 irreducible k-points): 12 s on 4 vCPUs (AMD EPYC).", "Together these used 27 vCPU-minutes."]}}